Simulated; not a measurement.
{"formula": "Mn3SiN", "space_group": "Cmcm", "property": "Bader charges", "method": {"name": "r²SCAN, with Bader's analysis of the density", "program": "our DFT code", "known_error": "In our tests on over 100 crystals, our DFT code's and VASP's mean charges of an element differed by 0.01 e in the median, and by about 0.3 e at most, in perchlorates, where our DFT code's match a calculation with all the electrons."}, "notes": ["A Bader charge is not an oxidation state: in a salt it's usually smaller, and in an alloy it also counts how the atoms share the space.", "Our own script averages the atoms' charges, and gives any maximum of the density on a bond between two like atoms of a non-metal or metalloid to those atoms.", "Electrons between the atoms, as in an electride, count as an atom's unless the density has a maximum there.", "The remaining notes are on the crystal's structure and ground state.", "r²SCAN can give a metal moments that are too large, or that the real one lacks, and can choose the wrong order."], "caution": "The crystal's structure or ground state is in some doubt; see the notes after the results.", "structure": {"cell": {"a": 2.902, "b": 10.312, "c": 7.593}, "sites": [["Mn", "4c", 0, 0.0426, 0.25], ["Mn", "8f", 0, 0.3678, 0.0499], ["Si", "4c", 0, 0.7384, 0.25], ["N", "4a", 0, 0, 0]], "relaxed_in": "r²SCAN", "starting_structure": "a calculated one from the Open Quantum Materials Database"}, "values": {"mean_charges_e": {"Mn": 0.75, "Si": -0.71, "N": -1.55}, "mean_basin_volumes_Å3": {"Mn": 10.5, "Si": 16.0, "N": 9.4}}, "ground_state": {"method": "r²SCAN", "program": "our DFT code", "energy_above_hull_meV_per_atom": 91, "magnetic_order": "antiferromagnetic"}, "notes_on_the_results": {"notes": ["The remaining notes are on the crystal's structure and ground state.", "In its magnetic order, a distortion strains the crystal by up to 0.7% and shifts atoms by up to 0.05 Å, which is averaged out in the structure that is given."]}, "run_times": {"this_property": ["Our DFT code, r²SCAN single point with Bader charges (20 atoms, 432 k-points, spin-polarised): 61 s on 16 vCPUs (AMD EPYC)."]}}